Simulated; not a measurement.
{"formula": "Cd2SnSiP4", "space_group": "I-4", "property": "surface energy and band edges", "of": {"face": "(1 0 1)", "terminations": ["Cd, with P at 0.83 Å and Sn at 1.29 Å beneath it as cut", "P, with Cd at 0.49 Å beneath it as cut"]}, "method": {"name": "r²SCAN on a slab", "program": "dft"}, "notes": ["The cut breaks 8.3 Cd–P (2.56 to 2.59 Å) and 2.8 Sn–P (2.52 Å) bonds per nm², for the two new faces together.", "The slab's two sides differ, so its energy and stress are their means, and any pair of numbers is in the order of the terminations.", "The slab is bare and stoichiometric. A learned potential (PET-OMat) chose its cut.", "The values leave out spin–orbit coupling.", "The remaining notes are on the crystal's structure and ground state.", "The gap in r²SCAN is typically 20 to 30% too narrow, by our tests."], "caution": "Some of these results are doubtful; see the notes after them.", "values": {"mean_surface_energy_J_per_m2": null, "ionisation_energy_eV": null, "electron_affinity_eV": null}, "structure": {"cell": {"a": 5.81, "c": 11.054}, "sites": [["Cd", "2a", 0, 0, 0], ["Cd", "2c", 0, 0.5, 0.25], ["Sn", "2b", 0, 0, 0.5], ["Si", "2d", 0, 0.5, 0.75], ["P", "8g", 0.2231, 0.2709, 0.6338]], "relaxed_in": "r²SCAN", "starting_structure": "a calculated one, made by putting other elements into a structure from the Materials Project or the Crystallography Open Database and relaxing it with the learned potential PET-OMat", "slab": {"atoms": 32, "thickness_A": 20.6, "surface_cell": {"a": 5.81, "b": 6.89, "gamma": 115.0}}}, "ground_state": {"method": "r²SCAN", "program": "dft", "energy_above_hull_meV_per_atom": 4, "magnetic_order": "none"}, "notes_on_the_results": {"notes": ["As cut, the slab has an electric field inside, from a polar cut or from charge that passes between its sides, and it wasn't relaxed. Another termination of this face needn't have one. Such a field tilts a slab's levels, and makes its energy depend on its thickness. So its figures are unreliable, and none is given as a value."], "on_the_method": {"known_error": "None applies, since it gives no value."}}, "run_times": {"this_property": ["The learned potential PET-OMat, first guess at the structure, which DFT may not use (8 atoms): 8 s on 4 vCPUs (AMD EPYC).", "The learned potential PET-OMat, screening and relaxations of candidate slabs, 3 runs (at most 128 atoms): from 54 s (1 face) to 4.7 min (14 faces) on 16 vCPUs, summing to 6.7 min.", "r²SCAN single point, 26 runs: from 16 s (16 atoms, 105 k-points) to 3.7 min (64 atoms, 48 k-points, cell with vacuum) on 16 vCPUs (AMD EPYC), summing to 23 min.", "r²SCAN single point, 9 runs: from 7 s (8 atoms, 54 k-points) to 56 s (48 atoms, 4 k-points, cell with vacuum) on 4 vCPUs (AMD EPYC), summing to 3.3 min.", "r²SCAN relaxation in a fixed cell, 8 runs (cell with vacuum): from 17 s (24 atoms, 9 k-points, 4 steps) to 2.5 min (64 atoms, 12 k-points, 7 steps) on 16 vCPUs (AMD EPYC), summing to 8.0 min.", "r²SCAN single point with band energies, 4 runs (cell with vacuum): from 49 s (40 atoms, 9 k-points, bands at 20 k-points) to 2.7 min (64 atoms, 15 k-points, bands at 22 k-points) on 16 vCPUs (AMD EPYC), summing to 8.0 min.", "r²SCAN single point with band energies (8 atoms, 4×4×4 k-mesh, bands at 1 k-point): 7 s on 4 vCPUs (AMD EPYC).", "HSE06 single point with band energies (8 atoms, 4×4×4 k-mesh, bands at 2 k-points): 25 s on 16 vCPUs (AMD EPYC).", "HSE06 single point, 4 runs (cell with vacuum): from 2.9 min (24 atoms, 4 k-points) to 32 min (48 atoms, 6 k-points) on 16 vCPUs (AMD EPYC), summing to 86 min.", "Together these used 35 vCPU-hours.", "These runs were for 6 cuts of its faces together."]}}